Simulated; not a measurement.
{"formula": "HoS", "space_group": "Fm-3m", "property": "relaxed structure and formation energy", "method": {"name": "r²SCAN", "program": "our DFT code", "known_error": "On compounds of trivalent lanthanides with 4f in the core in our tests, it missed measured volumes by 1.5% and five formation enthalpies by 0.1 eV per atom on average. Its competing phases and elements may have used any of our builds. Put on one zero, their energies agreed within 0.13 meV per atom in nine of ten, but about one magnetic run in fifty ended in another state."}, "notes": ["A learned potential took the relaxation's first steps, and DFT finished it. No distortion of lower symmetry was looked for, except any that an order of spins or orbitals brings, so the crystal may be unstable against one.", "The hull is built from a list of measured and predicted phases of these elements, in the same method. Most of those were relaxed by a learned potential and then loosely by DFT, which in a few left the potential's cell as it was.", "The states at the Fermi level are averaged over about 0.1 eV.", "Our list of phases has no other structure of this formula, so none was compared.", "Ho is calculated as trivalent, with its 4f electrons held in the core, so their moment and levels are left out. Its PAW file is pslibrary's, regenerated with an added f projector that was set by agreement with VASP."], "structure": {"cell": {"a": 5.47}, "sites": [["Ho", "4a", 0, 0, 0], ["S", "4b", 0.5, 0.5, 0.5]], "relaxed_in": "r²SCAN", "before_relaxation": {"source": "a measured one from the Crystallography Open Database", "space_group": "Fm-3m", "cell": {"a": 5.461}, "sites": [["Ho", "4a", 0, 0, 0], ["S", "4b", 0.5, 0.5, 0.5]]}}, "values": {"formation_energy_eV_per_atom": -2.251, "energy_above_hull_meV_per_atom": 0, "band_gap_eV": 0.0, "states_at_fermi_level_per_eV_per_atom": 0.42, "unenhanced_sommerfeld_coefficient_mJ_per_K2_per_mol_of_atoms": 0.98, "density_g_per_cm3": 7.99, "volume_Å3_per_atom": 20.46, "magnetic_order_without_4f_moments": "none", "dimensions_of_bonding": 3, "is_polar": false, "nearest_neighbours_Å": {"Ho–S": 2.74}, "neighbours": {"Ho": "6 S at 2.74 Å [HoS₆ octahedron]", "S": "6 Ho at 2.74 Å"}, "shortest_distances_of_other_pairs_Å": {"Ho–Ho": 3.87}, "lowest_mixture_of_other_formulas": [{"formula": "Ho7S8", "space_group": "Fm-3m", "share_of_atoms": 0.577, "formation_energy_eV_per_atom": -2.339, "structure_is_by_analogy": true}, {"formula": "Ho6S5", "space_group": "C2/m", "share_of_atoms": 0.423, "formation_energy_eV_per_atom": -2.052, "structure_is_from": "Alexandria"}], "energy_above_that_mixture_meV_per_atom": -34}, "measured": ["Measured at an unlisted temperature: a = 5.461 Å (Physica B and C (Netherland) 130, 551, 1985; COD 1538010). The relaxed volume is 0.5% larger.", "The measured magnetic order is antiferromagnetic (quoted by Bien et al., Journal of Alloys and Compounds, 2021). The calculation holds the 4f electrons of Ho in the core, and so leaves out their moments.", "A real order can be non-collinear, or repeat over a longer distance than any of the few arrangements that are calculated.", "Measured: volume 20.36 Å³/atom (diffraction).", "Measured: volume 20.40 Å³/atom (diffraction)."], "notes_on_the_results": {"notes": ["Through its 6 S, Ho shares edges with 12 Ho, and corners with 6 Ho (Ho–S–Ho 180°).", "The formation energy is relative to hcp Ho (with weak ferromagnetic 5d moments in r²SCAN; another order or stacking of that metal may lie slightly lower) and orthorhombic S₈.", "The relaxed crystal is itself among the listed phases, one from the Materials Project, and the Materials Project or the COD lists a sample in its space group.", "Formation energies here have false steps from one lanthanide to the next. The energy above the hull mostly cancels these steps. These calculations overstate the lanthanides' contraction.", "No lower state came from starting with parallel spins.", "In r²SCAN the crystal came out without moments, but a metal with much Ho can have a lower state with weak 5d moments, as the element has. Its formation energy, and any height above the hull, would then be slightly too high."]}, "run_times": {"relaxation_and_ground_state": ["Our DFT code, r²SCAN single point, 4 runs (2 atoms): from 4 s (11×11×11 k-mesh, light settings) to 5 s (11×11×11 k-mesh, spin-polarised, light settings) on 4 vCPUs, summing to 19 s.", "Our DFT code, r²SCAN relaxation, 2 runs (2 atoms, 4 steps): 6 s (13×13×13 k-mesh) and 9 s (17×17×17 k-mesh) on 4 vCPUs (AMD EPYC).", "Our DFT code, r²SCAN single point with band energies (2 atoms, 10×10×10 k-mesh, bands at 177 k-points): 6 s on 4 vCPUs (AMD EPYC).", "Together these used 2.7 vCPU-minutes."]}}